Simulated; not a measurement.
{"material": "amorphous SiO₂/largely crystalline HfO₂ with an oxide layer of 75% Po and 25% Dy", "family": "dipole layers between amorphous silica and largely crystalline hafnia", "design": {"dopant": "Dy", "codopant": "Po", "share": 75}, "added_cations_1e14_per_cm2": {"Dy": 1.81, "Po": 5.44}, "method": "Learned potentials made this structure. NEP89 quenched the two films, and PET-MAD relaxed them, and then, with every mass set to 25 u, melted the middle of the stack at 5000 K, held it at 3200 K for 4.5 ps, cooled it to 1400 K in 9 ps and then to 100 K, and relaxed it. r²SCAN in our DFT code at 500 eV (PAW, Γ point, dipole correction) then relaxed it for up to 12 steps, towards 0.12 eV/Å. Atoms tagged 0 stayed where the potentials put them, and those tagged 2 moved as one body. The undoped stacks' and crystalline oxides' values were calculated beforehand in our DFT code, with the same PAW files. A threshold shift is the vacuum step of a blank, which is the same stack with a layer of HfO₂, less this stack's. The learned potential is poor for open 4f shells, so it melted Y in place of Dy, and only the DFT relaxation tells the two apart. There Dy is trivalent, with its 4f electrons held in the core, so their levels are left out of the gap.", "check_against_measurements": "This method missed its check: for six elements, differences between mean shifts were 0.32 V off, where 0.25 was allowed and predicting no change gives 0.44. That supports a large change's direction, and not its size. The other quantities are unchecked. Measured with Dy alone, in other stacks: about −0.25 V from a 1 nm cap, of which an unknown share reached the interface (Van Elshocht et al., Journal of Vacuum Science and Technology B 27, 209, 2009). No measured shift was compared for Po.", "limits": "There is no silicon channel, gate metal or fixed charge, and the layer was put at the interface by hand. The potentials have no explicit long-range electrostatics. PET-MAD's energies favour large dipoles more than r²SCAN's do, so it probably exaggerates differences between layers. The slab's free faces can set its gap. The melt's height is fixed by an assumed volume for each oxide, which the added thickness mostly repeats.", "note": "This is one small glass. Its step scatters from glass to glass by 0.6 to 1.2 V, depending on the layer, so only the mean of many is a prediction. A state's shares are as our DFT code divides it among the atoms, and another division would give other shares.", "caution": "Some of these results are doubtful; see the notes after them.", "zero_of_the_shifts": "The blank only adds HfO₂ to HfO₂, which should shift nothing, yet its vacuum step lies 0.26 ± 0.05 V from that of the stack with no layer, for an unknown cause. So the zero of these shifts is unsure by about that much, and those from the blank were mostly more negative than the measured ones.", "threshold_shift_of_all_cells_V": {"mean": -0.756, "standard_error": 0.068, "cells": 127, "mean_from_the_stack_with_no_layer": -0.495}, "r2SCAN": {"vacuum_step_hafnia_less_silica_eV": -0.794, "slab_gap_eV": 3.209, "highest_filled_state_shares": {"Si": 0.0, "O": 0.85, "Hf": 0.02, "Po": 0.13, "Dy": 0.0}, "lowest_empty_state_shares": {"Si": 0.02, "O": 0.46, "Hf": 0.0, "Po": 0.5, "Dy": 0.01}, "threshold_shift_V": -0.167, "largest_force_left_eV_per_angstrom": 1.322, "dopants": {"Dy": {"effective_coordination_number": 5.63, "oxygen_bond_angstrom": 2.309, "share_of_its_oxygens_on_Si": 0.08, "share_of_its_oxygens_on_Hf": 0.75}, "Po": {"effective_coordination_number": 3.77, "oxygen_bond_angstrom": 2.092, "share_of_its_oxygens_on_Si": 0.32, "share_of_its_oxygens_on_Hf": 0.37}}, "Si_O_Si_bridges": 45, "oxygens_on_one_Si": 6, "O_O_bonds": 0}, "structure_from_the_learned_potentials": {"cell_angstrom": [10.5, 10.5, 29.0], "elements": "Si O Si O O Si Si O Si O O O O Si O Si O O O O Si O Si O O Si Si Si O O O O Si O O Si O O O Si O O O Si O Si O O O O O O O Si Si O O O O O O O Si Si Si O Si O O Si O O Hf Hf Hf Hf Hf O O O Hf Hf O Hf Hf O O O O O O Hf O O O O O O Hf Hf O Hf O O O O O O Hf O O O Hf O Hf O Hf Hf O O O O O Hf O Hf O O O O O Hf Hf O Hf Hf O O O O O O O O Po Po O O O Po O O O O O Po Dy Dy Po O O Po O O O O O", "tags": "11110010100100000000010111100001010100101010001010110011000111111111001122212222211122112112121211111212111212122212112122121212122112212111212211111111111111111111111", "positions_angstrom": [[7.068, 4.767, 8.825], [5.195, 2.532, 11.671], [1.405, 0.667, 11.506], [2.977, 9.505, 15.185], [0.617, 8.298, 5.493], [5.634, 7.336, 8.174], [5.382, 4.042, 11.155], [6.863, 6.361, 8.623], [9.676, 7.675, 10.676], [8.092, 10.269, 7.569], [0.619, 5.64, 5.629], [4.772, 7.658, 9.528], [3.835, 1.949, 5.003], [0.667, 4.243, 6.459], [4.625, 6.351, 7.348], [8.202, 0.136, 5.975], [4.425, 3.103, 7.244], [7.179, 9.641, 5.163], [0.771, 4.534, 8.057], [8.822, 2.155, 8.204], [4.677, 1.736, 8.083], [5.733, 4.155, 9.559], [8.435, 2.931, 6.837], [2.424, 8.704, 9.466], [6.66, 4.685, 11.956], [2.963, 5.738, 12.242], [4.264, 1.316, 11.107], [1.352, 7.004, 6.089], [7.817, 1.752, 5.852], [5.42, 7.312, 5.001], [9.778, 3.491, 6.137], [10.323, 8.95, 9.923], [3.579, 0.453, 5.646], [8.253, 2.625, 11.831], [2.006, 3.444, 6.026], [3.236, 7.449, 10.038], [9.753, 10.49, 5.495], [1.272, 7.04, 7.722], [3.222, 7.27, 11.692], [5.799, 8.831, 5.568], [5.012, 10.429, 11.403], [2.869, 7.014, 5.54], [2.764, 1.516, 11.83], [7.788, 0.97, 8.618], [6.238, 1.427, 8.407], [0.658, 9.84, 5.991], [8.263, 4.471, 9.897], [2.009, 0.063, 5.436], [10.232, 6.386, 9.772], [0.725, 9.852, 7.6], [8.195, 0.607, 10.15], [8.12, 7.94, 10.934], [3.978, 0.544, 7.224], [3.627, 3.347, 5.849], [0.05, 5.862, 12.808], [1.391, 0.476, 9.896], [5.976, 8.555, 7.161], [4.214, 4.76, 5.25], [7.401, 4.099, 7.36], [1.414, 5.228, 12.132], [10.426, 7.375, 12.142], [3.98, 1.692, 9.539], [8.162, 4.201, 11.501], [1.004, 5.939, 8.868], [8.815, 1.141, 11.569], [3.962, 9.324, 18.127], [1.093, 9.579, 9.15], [9.274, 4.984, 12.346], [4.566, 9.791, 5.085], [4.319, 6.324, 5.745], [10.418, 1.268, 11.814], [2.442, 6.058, 9.641], [6.927, 4.42, 22.467], [9.514, 2.666, 23.565], [4.264, 9.669, 23.558], [2.826, 4.495, 18.628], [9.517, 9.666, 23.563], [8.368, 0.92, 23.991], [5.518, 6.167, 21.982], [2.796, 6.168, 22.178], [1.68, 4.42, 22.469], [5.303, 6.189, 19.879], [4.151, 4.395, 20.172], [0.199, 2.752, 19.756], [9.514, 6.165, 23.565], [5.558, 4.422, 23.942], [9.424, 7.961, 20.044], [1.471, 4.458, 20.3], [0.308, 7.921, 23.931], [7.242, 4.263, 16.578], [4.493, 1.005, 16.459], [1.681, 7.92, 22.462], [6.58, 9.578, 18.358], [8.366, 4.42, 23.993], [4.106, 7.931, 20.241], [0.307, 4.415, 23.939], [6.674, 6.232, 18.401], [1.383, 0.907, 20.284], [2.667, 7.843, 18.788], [5.969, 2.663, 16.602], [4.466, 3.147, 17.994], [6.93, 7.914, 22.463], [3.921, 6.239, 18.349], [2.794, 2.671, 22.181], [6.699, 0.817, 20.319], [1.573, 9.794, 12.359], [6.674, 7.927, 20.318], [0.269, 2.662, 21.983], [5.353, 2.706, 19.882], [8.048, 6.165, 22.171], [6.167, 10.039, 14.261], [5.515, 2.677, 21.982], [6.931, 0.919, 22.464], [2.793, 9.67, 22.17], [0.06, 9.75, 19.766], [5.557, 0.921, 23.93], [7.829, 0.696, 18.517], [5.242, 9.641, 19.871], [8.368, 7.912, 23.991], [7.795, 8.017, 16.426], [8.043, 2.671, 22.177], [3.117, 7.923, 23.988], [4.23, 0.965, 19.788], [4.264, 2.671, 23.568], [1.408, 7.884, 20.362], [1.678, 0.919, 22.464], [7.426, 1.056, 16.485], [3.117, 0.918, 23.989], [1.397, 6.14, 18.355], [0.266, 9.67, 21.978], [5.558, 7.92, 23.934], [7.964, 7.893, 18.604], [7.95, 4.543, 18.551], [3.117, 4.422, 23.999], [4.266, 6.17, 23.567], [10.499, 6.155, 19.865], [5.516, 9.665, 21.975], [9.169, 6.193, 18.236], [9.684, 3.364, 17.849], [6.678, 4.453, 20.284], [0.273, 6.164, 21.984], [0.015, 9.683, 14.923], [0.308, 0.914, 23.937], [8.04, 9.666, 22.181], [0.167, 4.507, 16.276], [7.093, 6.569, 15.151], [1.418, 9.503, 18.323], [8.227, 0.047, 12.677], [0.153, 6.05, 14.393], [4.908, 9.537, 15.943], [4.93, 3.565, 15.131], [1.706, 2.759, 18.358], [9.125, 9.635, 18.137], [3.28, 5.598, 13.839], [5.267, 7.242, 15.148], [6.687, 9.137, 12.315], [2.768, 0.826, 18.206], [8.362, 9.881, 15.224], [1.439, 8.665, 14.042], [7.841, 8.051, 13.799], [9.443, 1.106, 19.682], [2.993, 3.683, 14.621], [4.002, 4.794, 11.465], [9.405, 4.398, 20.105], [0.679, 3.037, 15.062], [2.384, 4.594, 16.381], [6.92, 2.602, 18.526]]}, "structure_after_r2SCAN": {"cell_angstrom": [10.5, 10.5, 29.0], "elements": "Si O Si O O Si Si O Si O O O O Si O Si O O O O Si O Si O O Si Si Si O O O O Si O O Si O O O Si O O O Si O Si O O O O O O O Si Si O O O O O O O Si Si Si O Si O O Si O O Hf Hf Hf Hf Hf O O O Hf Hf O Hf Hf O O O O O O Hf O O O O O O Hf Hf O Hf O O O O O O Hf O O O Hf O Hf O Hf Hf O O O O O Hf O Hf O O O O O Hf Hf O Hf Hf O O O O O O O O Po Po O O O Po O O O O O Po Dy Dy Po O O Po O O O O O", "tags": "11110010100100000000010111100001010100101010001010110011000111111111001122212222211122112112121211111212111212122212112122121212122112212111212211111111111111111111111", "positions_angstrom": [[7.066, 4.768, 8.813], [5.163, 2.602, 11.686], [1.41, 0.807, 11.404], [2.937, 10.03, 14.86], [0.617, 8.298, 5.493], [5.634, 7.336, 8.174], [5.375, 4.097, 11.125], [6.863, 6.361, 8.623], [9.741, 7.675, 10.695], [8.092, 10.269, 7.569], [0.619, 5.64, 5.629], [4.81, 7.693, 9.524], [3.835, 1.949, 5.003], [0.667, 4.243, 6.459], [4.625, 6.351, 7.348], [8.202, 0.136, 5.975], [4.425, 3.103, 7.244], [7.179, 9.641, 5.163], [0.771, 4.534, 8.057], [8.822, 2.155, 8.204], [4.677, 1.736, 8.083], [5.735, 4.156, 9.535], [8.435, 2.931, 6.837], [2.51, 8.801, 9.332], [6.659, 4.732, 11.914], [2.947, 5.863, 12.101], [4.233, 1.394, 11.079], [1.352, 7.004, 6.089], [7.817, 1.752, 5.852], [5.42, 7.312, 5.001], [9.778, 3.491, 6.137], [10.447, 8.947, 9.976], [3.579, 0.453, 5.646], [8.193, 2.645, 11.805], [2.006, 3.444, 6.026], [3.247, 7.536, 9.956], [9.753, 10.49, 5.495], [1.272, 7.04, 7.722], [3.177, 7.407, 11.59], [5.799, 8.831, 5.568], [4.928, 10.485, 11.318], [2.869, 7.014, 5.54], [2.745, 1.637, 11.79], [7.788, 0.97, 8.618], [6.238, 1.427, 8.407], [0.658, 9.84, 5.991], [8.269, 4.472, 9.866], [2.009, 0.063, 5.436], [10.271, 6.382, 9.784], [0.725, 9.852, 7.6], [8.19, 0.613, 10.147], [8.189, 7.98, 10.863], [3.978, 0.544, 7.224], [3.627, 3.347, 5.849], [0.086, 5.805, 12.796], [1.404, 0.567, 9.802], [5.976, 8.555, 7.161], [4.214, 4.76, 5.25], [7.401, 4.099, 7.36], [1.438, 5.249, 12.018], [10.423, 7.348, 12.192], [3.963, 1.792, 9.518], [8.151, 4.231, 11.472], [1.02, 5.939, 8.862], [8.877, 1.222, 11.515], [4.104, 10.055, 17.672], [1.134, 9.628, 9.134], [9.307, 4.962, 12.278], [4.566, 9.791, 5.085], [4.319, 6.324, 5.745], [10.462, 1.493, 11.677], [2.476, 6.116, 9.598], [7.093, 5.043, 22.044], [9.68, 3.29, 23.142], [4.43, 10.292, 23.135], [2.911, 5.168, 18.211], [9.682, 10.289, 23.14], [8.533, 1.543, 23.568], [5.684, 6.79, 21.559], [2.962, 6.792, 21.755], [1.846, 5.043, 22.046], [5.436, 6.828, 19.444], [4.256, 5.08, 19.767], [0.176, 3.25, 19.46], [9.679, 6.788, 23.142], [5.724, 5.045, 23.519], [9.595, 8.574, 19.59], [1.595, 5.012, 19.859], [0.473, 8.544, 23.508], [7.43, 4.705, 16.24], [4.352, 1.866, 15.784], [1.846, 8.543, 22.039], [6.776, 10.308, 17.994], [8.532, 5.043, 23.57], [4.272, 8.586, 19.757], [0.473, 5.038, 23.516], [6.713, 6.844, 17.828], [1.569, 1.593, 19.777], [2.812, 8.504, 18.346], [6.041, 3.177, 16.26], [4.326, 3.645, 17.663], [7.095, 8.537, 22.04], [4.027, 6.845, 17.928], [2.959, 3.294, 21.759], [6.829, 1.469, 19.927], [1.502, 9.888, 12.193], [6.832, 8.494, 19.87], [0.435, 3.285, 21.56], [5.332, 3.326, 19.528], [8.214, 6.788, 21.748], [6.285, 10.369, 13.894], [5.68, 3.3, 21.559], [7.096, 1.542, 22.041], [2.959, 10.293, 21.747], [0.222, 10.311, 19.371], [5.722, 1.544, 23.507], [8.084, 1.474, 18.187], [5.427, 10.318, 19.447], [8.533, 8.535, 23.568], [7.793, 8.552, 16.128], [8.209, 3.294, 21.754], [3.283, 8.546, 23.566], [4.318, 1.559, 19.392], [4.43, 3.294, 23.145], [1.57, 8.542, 19.93], [1.844, 1.542, 22.041], [7.43, 1.633, 16.081], [3.283, 1.541, 23.566], [1.531, 6.824, 17.96], [0.432, 10.294, 21.555], [5.724, 8.543, 23.512], [8.091, 8.535, 18.202], [8.038, 5.06, 18.18], [3.282, 5.046, 23.576], [4.431, 6.793, 23.144], [10.647, 6.751, 19.436], [5.682, 10.288, 21.552], [9.236, 6.719, 17.898], [9.275, 3.169, 17.754], [6.801, 5.097, 19.842], [0.439, 6.788, 21.562], [-0.027, 9.801, 14.664], [0.473, 1.537, 23.514], [8.206, 10.29, 21.758], [0.332, 4.258, 16.115], [6.646, 7.027, 15.323], [1.569, 10.151, 17.886], [8.448, 0.054, 12.583], [0.244, 5.759, 14.377], [4.902, 10.243, 15.554], [5.148, 4.438, 14.903], [1.437, 3.497, 17.771], [9.261, 10.308, 17.686], [3.293, 5.893, 13.679], [4.946, 8.063, 15.395], [6.781, 9.269, 12.111], [2.862, 1.52, 17.785], [8.365, 10.317, 15.015], [1.51, 8.898, 13.913], [7.45, 7.994, 13.595], [9.53, 1.51, 19.66], [3.27, 3.982, 14.471], [4.016, 4.891, 11.39], [9.56, 4.98, 19.666], [0.96, 2.828, 14.985], [2.461, 4.979, 16.037], [6.767, 3.172, 18.152]]}, "notes_on_the_results": {"known_limit": "Where our DFT code holds a lanthanide's 4f shell in the core, it uses pslibrary's PAW files with an added f projector. That projector was set by agreement with VASP, so a repeat in VASP isn't wholly independent. "}, "run_times": ["melt and quench of 2 cells with the learned potential PET-MAD, 64 runs (167 atoms): 2,096 to 4,806 s each on 4 vCPUs (AMD EPYC, Intel Xeon).", "r²SCAN relaxation in our DFT code, 128 runs (167 atoms): 538 to 2,374 s each on 16 vCPUs (AMD EPYC, Intel Xeon).", "HSE06 single point in our DFT code, 4 runs (167 atoms): 766 to 1,958 s each on 16 vCPUs (AMD EPYC, Intel Xeon)."]}